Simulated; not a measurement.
{"reaction": "Cr(CO)5(NCMe) → Cr(CO)4(NCMe) + CO", "what": "Loss of CO from (acetonitrile)pentacarbonylchromium as a neutral molecule, in the gas", "ligands": {"CO": "carbonyl", "NCMe": "acetonitrile"}, "about": "Each species is calculated as one uncharged molecule in vacuum, in its lowest form found, whatever its form in a real solid, liquid or vapour. Molecules are chosen to fill series, and some have never been made.", "series": ["Loss of CO from M(CO)5(NCMe) as a neutral molecule, in the gas", "Loss of CO from Cr(CO)5Z (Z neutral) as a neutral molecule, in the gas"], "method": {"program": "The DFT code, in Gaussian basis sets, with all electrons and scalar relativity (X2C).", "structures": "Shapes, conformers and spins were searched with the learned potential OrbMol-v2. The lowest few of each spin were then relaxed in PBE0-D3(BJ), which also gave the harmonic vibrations. That used x2c-TZVPPall on C and H, and the energies' basis on other atoms.", "energies": "Single points on those structures, each with a search for lower electronic states, in x2c-TZVPPall (quadruple zeta from K on) with added diffuse functions, and with no counterpoise correction. Open shells are unrestricted, and so is a singlet where that lowers it. Each species has the spin that is lowest in ωB97M-V, which is the main method. ωB97M(2) is a double hybrid. Its second-order term can fail badly for a partly filled d shell, above all in the first row.", "CCSD(T)": "On restricted Hartree–Fock orbitals, in x2c-TZVPPall, plus MP2's change on going to x2c-QZVPPall with added diffuse functions. Hf to Hg instead have cc-pwCVTZ-PP and cc-pwCVQZ-PP, with core potentials. The valence is correlated, with any shells just under it, and the rest is frozen. It isn't extrapolated to a complete basis.", "thermal_terms": "An ideal gas at 1 bar, of rigid rotors with PBE0-D3(BJ)'s unscaled harmonic vibrations. The entropy of modes under about 100 cm⁻¹ is damped by Grimme's formula. Only one conformer counts, so entropies and free energies of floppy molecules are rough. All the methods share these terms, and the spin–orbit shift.", "charges_and_bond_orders": "Intrinsic charges and spin populations come from the DFT code's own form of intrinsic atomic orbitals, and bond orders are Wiberg–Mayer indices in similar orbitals.", "spin_orbit_coupling": "Only degenerate radicals' first-order lowering is counted, from their PBE0 orbitals, or for a free atom from the DFT code's built-in PBE atom."}, "check_against_measurements": "On 25 measured binding enthalpies of neutral ligands (mostly CO on transition metals, and amines and ethers on group 13), ωB97M-V is off by a mean of 13 kJ/mol (12%), and misses the marks that were set beforehand. Its changes between like molecules are 52% off, and 23 of the 27 clear ones have the right sign. The other methods' mean errors are PBE0-D3(BJ) 14% (a miss), r²SCAN-D4 17% (a miss), ωB97M(2) 27% (a miss), CCSD(T) 9.9% on 18. CCSD(T)'s leaves out 2 cases with a free Cu atom or opposed spins, withheld by a rule made after this check showed that such values can be far off.", "check_of_the_search": "Of 139 random reactions that were searched again, with 2.5 times the effort and other random starts, 0 of 263 species and 2 of 32 saddles came out over 4 kJ/mol lower. The largest fall in a barrier was 41 kJ/mol (13%). The reaction enthalpies moved by a mean of 0.1 kJ/mol (0.04%). That leaves out 1 whose repeat hadn't ended.", "doubts": ["Some of these results are doubtful; see the notes after them."], "products_less_reactants": {"enthalpy_at_298_K_kJ_per_mol": {"ωB97M-V": 142.9, "PBE0-D3(BJ)": 163.4, "r²SCAN-D4": 167.4, "ωB97M(2)": 163.6, "CCSD(T)": 153.9}, "agreement": "The 5 values agree on its sign. They span 25 kJ/mol, or 17% of ωB97M-V's.", "its_parts_kJ_per_mol": {"ωB97M-V electronic energy": 150.3, "spin–orbit shift": 0.0, "PBE0-D3(BJ) zero-point energy": -10.2, "heating to 298 K": 2.8}, "PBE0-D3(BJ)_entropy_at_298_K_J_per_mol_K": 164, "ωB97M-V_Gibbs_energy_at_1_bar_kJ_per_mol": {"298 K": 94, "500 K": 59, "700 K": 25}, "D3(BJ)_dispersion's_part_of_PBE0's_value_kJ_per_mol": 11.4}, "the_broken_bond_in_PBE0-D3(BJ)": {"ligand": "CO", "distances_Å": {"Cr–C": 1.888}, "bond_order": 0.79, "relaxed_force_constant_N_per_m": 233, "ligand's_intrinsic_charge_e": -0.09, "ligand's_Bader_charge_e": -0.23, "electronic_energy_to_part_the_unrelaxed_fragments_kJ_per_mol": 187, "their_relaxation_afterwards_kJ_per_mol": {"the rest": -15, "the ligand": -2}}, "ceilings_on_the_rate": {"method": "A rough ceiling, as no path was searched: the equilibrium constant, times the rate at which the two products would rejoin if every collision of hard spheres 5 Å across did so, and at most kT/h. A barrier to rejoining, a change of spin or the need to line up makes the real rate lower, perhaps by powers of ten. It's the forward rate alone, in the high-pressure limit, so a small molecule at a reactor's pressure can be far slower, and a surface far faster. The rates aren't checked against measurements, and an error of 10 kJ/mol changes one 8-fold at 300 °C. The methods share their entropies, whose error can be tenfold too, and isn't in the spread.", "200 °C": {"log10_of_the_rate_per_s": {"ωB97M-V": 2.8, "PBE0-D3(BJ)": 0.6, "r²SCAN-D4": 0.1, "ωB97M(2)": 0.5, "CCSD(T)": 1.6}, "spread_across_methods_in_powers_of_ten": 2.7, "in_ωB97M-V": {"set_by": "the products' parting", "ΔH_kJ_per_mol": 142, "log10_of_the_prefactor_of_exp(−ΔH/RT)_per_s": 18.5}}, "300 °C": {"log10_of_the_rate_per_s": {"ωB97M-V": 5.6, "PBE0-D3(BJ)": 3.7, "r²SCAN-D4": 3.3, "ωB97M(2)": 3.7, "CCSD(T)": 4.6}, "spread_across_methods_in_powers_of_ten": 2.2, "in_ωB97M-V": {"set_by": "the products' parting", "ΔH_kJ_per_mol": 141, "log10_of_the_prefactor_of_exp(−ΔH/RT)_per_s": 18.4}}, "400 °C": {"log10_of_the_rate_per_s": {"ωB97M-V": 7.5, "PBE0-D3(BJ)": 5.9, "r²SCAN-D4": 5.6, "ωB97M(2)": 5.9, "CCSD(T)": 6.6}, "spread_across_methods_in_powers_of_ten": 1.9, "in_ωB97M-V": {"set_by": "the products' parting", "ΔH_kJ_per_mol": 140, "log10_of_the_prefactor_of_exp(−ΔH/RT)_per_s": 18.4}}}, "species": [{"species": "Cr(CO)5(NCMe)", "name": "(acetonitrile)pentacarbonylchromium", "formula": "C7H3CrNO5", "spin": "singlet", "spins_tried": ["singlet", "triplet", "quintet"], "starts_relaxed": {"by the learned potential": 42, "by DFT, until clearly higher": 3}, "in_PBE0-D3(BJ)": {"bonds_to_the_centre": [{"ligand": "CO", "count": 4, "distances_Å": {"Cr–C": 1.888}, "bond_order": 0.79, "relaxed_force_constant_N_per_m": 233, "ligand's_intrinsic_charge_e": -0.09}, {"ligand": "CO", "count": 1, "distances_Å": {"Cr–C": 1.844}, "bond_order": 0.93, "relaxed_force_constant_N_per_m": 290, "ligand's_intrinsic_charge_e": -0.11}, {"ligand": "NCMe", "count": 1, "distances_Å": {"Cr–N": 2.026}, "bond_order": 0.36, "relaxed_force_constant_N_per_m": 138, "ligand's_intrinsic_charge_e": 0.1}], "angles_degrees": {"C–Cr–C": [89, 90, 178], "C–Cr–N": [91, 180]}, "centre's_charge_e": {"intrinsic": 0.36, "Bader": 1.21}, "dipole_moment_D": 7.56, "highest_filled_level_eV": -6.28, "orbital_gap_eV": 5.08, "zero_point_energy_kJ_per_mol": 238.0, "entropy_at_298_K_J_per_mol_K": 524, "strongest_harmonic_infrared_bands_[cm⁻¹,km/mol]": [[706, 304], [719, 150], [2055, 1028], [2067, 4161], [2175, 162]], "atoms_Å": "Cr 0.000 0.000 0.000; C -1.745 -0.148 0.705; O -2.814 -0.223 1.095; C -0.716 0.646 -1.571; O -1.161 1.048 -2.547; C -0.131 -1.752 -0.691; O -0.225 -2.795 -1.143; C 1.725 0.166 -0.748; O 2.751 0.281 -1.234; C 0.111 1.770 0.647; O 0.162 2.853 1.002; C 1.793 -1.619 3.935; C 1.232 -1.113 2.704; N 0.787 -0.710 1.727; H 2.633 -0.997 4.246; H 2.144 -2.642 3.792; H 1.036 -1.612 4.720"}}, {"species": "Cr(CO)4(NCMe)", "name": "(acetonitrile)tetracarbonylchromium", "formula": "C6H3CrNO4", "spin": "singlet", "spins_tried": ["singlet", "triplet", "quintet"], "starts_relaxed": {"by the learned potential": 72, "by DFT, until clearly higher": 5}, "in_PBE0-D3(BJ)": {"bonds_to_the_centre": [{"ligand": "CO", "count": 2, "distances_Å": {"Cr–C": 1.884}, "bond_order": 0.84, "relaxed_force_constant_N_per_m": 229, "ligand's_intrinsic_charge_e": -0.12}, {"ligand": "CO", "count": 1, "distances_Å": {"Cr–C": 1.807}, "bond_order": 1.12, "relaxed_force_constant_N_per_m": 316, "ligand's_intrinsic_charge_e": -0.13}, {"ligand": "CO", "count": 1, "distances_Å": {"Cr–C": 1.837}, "bond_order": 0.99, "relaxed_force_constant_N_per_m": 289, "ligand's_intrinsic_charge_e": -0.14}, {"ligand": "NCMe", "count": 1, "distances_Å": {"Cr–N": 2.001}, "bond_order": 0.38, "relaxed_force_constant_N_per_m": 139, "ligand's_intrinsic_charge_e": 0.09}], "angles_degrees": {"C–Cr–C": [87, 91, 172], "C–Cr–N": [94, 103, 166]}, "centre's_charge_e": {"intrinsic": 0.43, "Bader": 1.19}, "dipole_moment_D": 9.13, "highest_filled_level_eV": -5.98, "orbital_gap_eV": 3.64, "zero_point_energy_kJ_per_mol": 214.4, "entropy_at_298_K_J_per_mol_K": 491, "strongest_harmonic_infrared_bands_[cm⁻¹,km/mol]": [[497, 57], [730, 63], [2018, 1245], [2043, 2980], [2139, 316]], "atoms_Å": "Cr 0.000 0.000 0.000; C 0.407 1.814 0.304; O 0.696 2.917 0.376; C -0.462 0.475 -1.681; O -0.772 0.779 -2.746; C -0.267 -1.788 -0.530; O -0.381 -2.841 -0.959; C 1.754 -0.212 -0.503; O 2.850 -0.344 -0.819; C -3.971 0.213 2.297; C -2.727 0.147 1.570; N -1.745 0.101 0.976; H -4.738 0.661 1.663; H -4.292 -0.788 2.588; H -3.851 0.826 3.191"}}, {"species": "CO", "name": "carbon monoxide", "formula": "CO", "smiles": "[C-]#[O+]", "spin": "singlet"}], "notes_on_the_results": {"doubts": ["The DFT code warned of Cr(CO)5(NCMe) in CCSD(T) (failed full ci check), so that method's value is less sure.", "The DFT code warned of Cr(CO)4(NCMe) in CCSD(T) (failed full ci check), so that method's value is less sure."]}, "run_times": ["search over shapes, conformers and spins, with the learned potential OrbMol-v2, 3 runs (2 to 17 atoms): 11 to 143 s each on 4 vCPUs (AMD EPYC, Intel Xeon).", "PBE0-D3(BJ) relaxations and vibrations, in the DFT code, 2 runs (15 to 17 atoms): 1,983 to 2,042 s each on 8 vCPUs (AMD EPYC).", "single points in four functionals, with PBE0's charges and bond orders, in the DFT code, 2 runs (15 to 17 atoms): 353 to 648 s each on 8 vCPUs (AMD EPYC).", "PBE0-D3(BJ) relaxations and vibrations, in the DFT code (2 atoms): 6 s on 4 vCPUs (AMD EPYC).", "single points in four functionals, with PBE0's charges and bond orders, in the DFT code (2 atoms): 9 s on 4 vCPUs (AMD EPYC).", "CCSD(T) in a triple-zeta basis, and MP2 in a quadruple-zeta one, in the DFT code (17 atoms): 33 s on one H200.", "CCSD(T) in a triple-zeta basis, and MP2 in a quadruple-zeta one, in the DFT code (15 atoms): 1,333 s on 16 vCPUs (AMD EPYC).", "CCSD(T) in a triple-zeta basis, and MP2 in a quadruple-zeta one, in the DFT code (2 atoms): 3 s on 4 vCPUs (AMD EPYC).", "PBE0-D3(BJ) single points of the two unrelaxed fragments, in the DFT code (15 atoms): 39 s on 8 vCPUs (AMD EPYC)."]}